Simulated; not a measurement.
{"formula": "Nd(SO4)(OH)", "space_group": "P2_1/c", "property": "quasiparticle band gap", "method": {"name": "G₀W₀ from r²SCAN, without phonons or spin–orbit coupling", "program": "our DFT code", "known_error": "In our tests on five crystals with 4f electrons in the core, to which it gave 4 to 7 eV, G₀W₀ from r²SCAN lay 0.4 to 2.2 eV above the measured gap, mostly an edge of absorption, which real 4f levels can lower."}, "notes": ["The 4f electrons of Nd are held in the core, so this is the gap between the other bands, and any 4f level inside it is missed. There is no harder PAW file with that core, so every run has the usual one for Nd.", "Excitons absorb light below this gap: by some tens of meV in a covalent semiconductor, by up to several tenths of an eV in an oxide, and by 1 to 4 eV where molecular ions or separate groups, such as NO₂⁻ or VO₄³⁻, hold them.", "Our DFT code gives the quasiparticle levels, and our own scripts extrapolate them in plane waves and k-points and interpolate them onto a denser mesh of k-points.", "Coordinates of k are in the reciprocal axes of the conventional cell.", "The remaining notes are on the crystal's structure and ground state.", "Nd is calculated as trivalent, with its 4f electrons held in the core, so their moment and levels are left out. Its PAW file is pslibrary's, regenerated with an added f projector that was set by agreement with VASP."], "caution": "Some of these results are doubtful; see the notes after them.", "structure": {"cell": {"a": 4.491, "b": 12.491, "c": 7.043, "beta": 111.34}, "sites": [["Nd", "4e", 0.1642, 0.0644, 0.3019], ["H", "4e", 0.2101, 0.6543, 0.9742], ["S", "4e", 0.4052, 0.1455, 0.8869], ["O", "4e", 0.198, 0.0687, 0.9488], ["O", "4e", 0.2278, 0.2455, 0.8185], ["O", "4e", 0.2363, 0.5852, 0.0413], ["O", "4e", 0.3014, 0.6654, 0.4386], ["O", "4e", 0.4717, 0.0963, 0.7157]], "relaxed_in": "r²SCAN", "starting_structure": "a measured one from the Crystallography Open Database"}, "values": {"band_gap_eV": 9.05, "gap_type": "indirect", "valence_top_at": "zone-boundary point k = (0.5, 0, −0.5)", "conduction_bottom_at": "Γ", "least_direct_gap_eV": 9.34, "least_direct_gap_at": "Γ", "numerical_error_eV": 0.11, "quasiparticle_weight_at_valence_top": 0.8, "quasiparticle_weight_at_conduction_bottom": 0.86, "gap_between_the_same_states_in_r²SCAN_eV": 6.2, "gap_between_the_same_states_with_bare_exchange_eV": 16.7}, "ground_state": {"method": "r²SCAN", "program": "our DFT code", "energy_above_hull_meV_per_atom": 0, "band_gap_eV": 6.2, "magnetic_order_without_4f_moments": "none"}, "notes_on_the_results": {"notes": ["In r²SCAN the valence-band top is at the zone-boundary point k = (0.5, 0.5, −0.5), where G₀W₀'s band is too near its own top to tell which is higher.", "On 16 k-points, with the screening and the empty bands cut off at 100 eV, G₀W₀'s gap is an unconverged 8.45 eV. Extrapolating the mesh, from 8 and 16 points, changes that by +0.01 eV. Extrapolating the basis, by runs with harder PAW files and cutoffs of up to 260 eV on a coarser mesh, and by a remainder that is fitted to higher cutoffs in small cells, changes it by +0.59 eV. The numerical error is about ±0.11 eV, mostly from the basis.", "Leaving out phonons usually makes so wide a gap wider than the real one, but G₀W₀ itself can fall short here, and the two errors then partly cancel: against measured gaps with the phonons' narrowing removed, G₀W₀ from r²SCAN was 0.3 eV too narrow in MgO and 0.9 in LiF."]}, "run_times": {"this_property": ["Our DFT code, G₀W₀@r²SCAN quasiparticle energies with their ground state, 3 runs (32 atoms): from 38 s (8 k-points, 932 bands, 100 eV screening cutoff) to 98 s (16 k-points, 932 bands, 100 eV screening cutoff) on 16 vCPUs (Intel Xeon), summing to 3.4 min.", "Our DFT code, G₀W₀@r²SCAN quasiparticle energies with their ground state, 2 runs (32 atoms, 4 k-points): 46 s (932 bands, 100 eV screening cutoff) and 83 s (995 bands, 105 eV screening cutoff) on 4 vCPUs (Intel Xeon).", "Our DFT code, G₀W₀@r²SCAN quasiparticle energies with their ground state (32 atoms, 4 k-points, 3,600 bands, 260 eV screening cutoff): 85 s on 60 vCPUs (Intel Xeon).", "Our DFT code, r²SCAN single point with band energies (32 atoms, 24 k-points, bands at 7 k-points): 19 s on 4 vCPUs (Intel Xeon).", "Together these used 2.5 vCPU-hours."]}}